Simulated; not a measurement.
{"formula": "Sr2CoO3Cl", "space_group": "P2_1/m", "property": "dielectric response", "method": {"name": "r²SCAN+U (U = 2.3 eV on Co) finite displacements for the vibrations and the Born charges, by forces and Berry phases, and HSE06 perturbation theory for the electronic permittivity, at 0 K, in its magnetic order and averaged over that order's domains", "program": "dft", "known_error": "In our tests of this method on magnetic insulators in which HSE06 gave a value, most of them with a U, the electronic permittivity was typically 5% from the measured one (12 crystals, whose mean errors reached 10%), and the static one typically 7% (15, many measured at room temperature, whose mean errors reached 21%)."}, "notes": ["Perturbation theory here doesn't take r²SCAN with spin, so the electronic permittivity is HSE06's, on the same structure.", "The indices and the reflectance, at normal incidence, hold well below the gap and above the vibrations, and the polarisability is by Clausius and Mossotti's relation. A single permittivity is a mean over directions, and the single index and the reflectance follow from the mean electronic permittivity. The principal indices are listed lowest first, and the birefringence is their spread.", "Tensors have x along a and y in the plane of a and b, and a Born tensor is that of the atom at its site's listed position, with a row for each direction of the field. An element's sites are numbered in the structure's order.", "The listed frequencies are harmonic, at Γ and transverse, with each degenerate set given once. Stability away from Γ wasn't calculated.", "The remaining notes are on the crystal's structure and ground state.", "A real form can lie above another if it is made at high pressure or temperature. DFT can also misrank two forms, as r²SCAN puts rutile above anatase, and hcp Co above bcc.", "In our tests on oxides, the gap in r²SCAN with a U missed measured ones by 0.5 eV on average, and was about as often too wide as too narrow.", "r²SCAN+U can choose the wrong magnetic order, or give one to a crystal that really has none.", "With a U, an order of the d orbitals can distort a crystal far more than it really does."], "caution": "Some of these results are doubtful; see the notes after them.", "values": {"static_permittivity": 15.0, "electronic_permittivity": 4.24, "ionic_permittivity": 10.7, "refractive_index": 2.06, "principal_refractive_indices": [1.962, 2.079, 2.131], "birefringence": 0.168, "reflectance_below_the_gap": 0.12, "electronic_polarisability_Å3_per_formula_unit": 13.6, "static_permittivity_tensor": [[15.3, 0, -1.5], [0, 16.6, 0], [-1.5, 0, 13.0]], "electronic_permittivity_tensor": [[4.48, 0, -0.19], [0, 4.32, 0], [-0.19, 0, 3.91]], "born_charges_e": [{"site": "Sr1", "mean": 2.6, "tensor": [[2.4, 0, -0.19], [0, 2.45, 0], [-0.01, 0, 2.95]]}, {"site": "Sr2", "mean": 2.21, "tensor": [[2.35, 0, 0.26], [0, 2.22, 0], [0.07, 0, 2.04]]}, {"site": "Co", "mean": 3.61, "tensor": [[3.99, 0, -0.56], [0, 3.95, 0], [-0.37, 0, 2.9]]}, {"site": "O1", "mean": -2.2, "tensor": [[-1.74, 0, 0.34], [0, -1.93, 0], [0.16, 0, -2.92]]}, {"site": "O2", "mean": -2.47, "tensor": [[-1.96, 0, 0.09], [0, -3.75, 0], [-0.03, 0, -1.71]]}, {"site": "O3", "mean": -2.39, "tensor": [[-3.83, 0, -0.03], [0, -1.68, 0], [0.17, 0, -1.65]]}, {"site": "Cl", "mean": -1.36, "tensor": [[-1.21, 0, 0.09], [0, -1.26, 0], [0, 0, -1.61]]}], "infrared_active_frequencies_cm-1": [87, 91, 121, 154, 155, 171, 171, 175, 184, 197, 223, 275, 332, 343, 383, 488, 515, 616], "permittivity_that_each_adds": [0.14, 0.19, 1.38, 1.06, 0.63, 1.51, 1.11, 0.95, 0.11, 0.01, 0.15, 0.17, 1.11, 0.9, 0.54, 0.27, 0.34, 0.15], "other_optical_frequencies_cm-1": [54, 54, 97, 106, 107, 139, 164, 166, 181, 192, 194, 216, 218, 244, 275, 332, 344, 450, 488, 516, 620], "highest_polar_longitudinal_frequency_cm-1": 666}, "structure": {"cell": {"a": 3.866, "b": 3.973, "c": 14.305, "beta": 90.62}, "sites": [["Sr", "2e", 0.2423, 0.25, 0.342], ["Sr", "2e", 0.2432, 0.25, 0.0987], ["Co", "2e", 0.2637, 0.25, 0.797], ["O", "2e", 0.2387, 0.25, 0.9258], ["O", "2e", 0.7365, 0.25, 0.2252], ["O", "2e", 0.7548, 0.25, 0.7702], ["Cl", "2e", 0.2532, 0.25, 0.5771]], "relaxed_in": "r²SCAN+U (U = 2.3 eV on Co)", "starting_structure": "a measured one from the Crystallography Open Database"}, "ground_state": {"method": "r²SCAN+U", "program": "dft", "energy_above_hull_meV_per_atom": 7, "magnetic_order": "antiferromagnetic"}, "notes_on_the_results": {"notes": ["Of the 10.7 that the ions add to the mean permittivity, 1.51 comes from the vibration at 171 cm⁻¹ (kinetic energy 46% Cl, 31% O and 20% Sr), 1.38 from that at 121 cm⁻¹ (73% Cl and 21% Sr) and 1.11 from that at 171 cm⁻¹ (80% Sr and 11% Cl). The lowest vibration that adds 0.1 or more is at 87 cm⁻¹ (77% Sr and 19% Cl), and adds 0.14. The polar vibrations' mean frequency, weighted by what each adds and taken over inverse squares, is 173 cm⁻¹.", "The lowest optical vibration's kinetic energy is 60% Sr, 20% Co and 13% O, and the highest one's 89% O.", "Where the gap without exact exchange is narrow or closed, as it is here, HSE06's electronic permittivity can be far off.", "Whether it has a gap depends on its magnetic state, since it is a metal in at least one other that was tried.", "The structure's symmetry forbids piezoelectricity.", "For comparison, the crystal was relaxed again and calculated wholly in PBEsol, with a U of 3.32 eV on Co. Its volume there is 2.5% smaller, and its space group is P4/nmm. Its gap on the k-mesh is then 1.31 eV. That gives a mean electronic permittivity of 6.11 and a static one of 16.5, with the lowest vibration at 49 cm⁻¹. That relaxation, and any run in PBEsol with phonons or Berry phases, count in this record's times, but not in its values.", "The remaining notes are on the crystal's structure and ground state.", "The crystal's relaxation began in space group P4/nmm with 14 atoms in the primitive cell, and didn't keep that symmetry.", "The crystal lies 7 meV per atom above another structure of this formula, one from our own calculations in space group Ibca."]}, "run_times": {"this_property": ["r²SCAN+U finite-difference Γ-point phonons with their ground state (28 atoms, 32 k-points, spin-polarised): 37 min on 16 vCPUs (Intel Xeon).", "r²SCAN+U single point with Berry-phase polarisation, 43 runs (28 atoms, 72 k-points, spin-polarised): 31 s to 4.2 min each on 16 vCPUs, summing to 63 min.", "HSE06 single point (28 atoms, 12 k-points, spin-polarised): 16 min on 16 vCPUs (AMD EPYC).", "HSE06 DFPT permittivity and Born charges with their ground state (28 atoms, 12 k-points, further k-points of its own for the field's response, spin-polarised): 19 min on 32 vCPUs (Intel Xeon).", "PBEsol+U single point, 2 runs (28 atoms, 24 k-points, spin-polarised): 11 to 13 s each on 16 vCPUs (AMD EPYC).", "PBEsol+U search for the lowest filling of the orbitals (28 atoms, 9 k-points, spin-polarised, light settings): 1.8 min on 4 vCPUs (AMD EPYC).", "PBEsol+U relaxation, 2 runs (28 atoms, spin-polarised): 35 s (100 k-points, 2 steps) and 42 s (24 k-points, 15 steps) on 16 vCPUs (AMD EPYC).", "PBEsol+U single point with band energies, 3 runs (28 atoms, 100 k-points, spin-polarised): from 23 s (bands at 19 k-points) to 46 s (bands at 75 k-points) on 16 vCPUs (AMD EPYC), summing to 1.8 min.", "PBEsol+U DFPT Γ-point phonons, permittivity and Born charges with their ground state (28 atoms, 60 k-points, 240-point k-mesh for the field's response in a reduced basis, spin-polarised): 1.8 h on 32 vCPUs (Intel Xeon).", "Together these used 99 vCPU-hours."]}}